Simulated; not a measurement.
{"formula": "Li7TaO6", "space_group": "R3", "property": "large polarons", "method": {"name": "r²SCAN, by Fröhlich's model and Feynman's solution of it, from the band masses, the Born charges and the vibrations at Γ", "program": "dft", "known_error": "In our tests on six simple semiconductors and halides, the electrons' coupling lay within 20% of the value that follows from measurements in five (listed by Devreese, arXiv:cond-mat/0004497) and was half of it in CuCl (whose measured phonon we took from memory), and holes, edges of d or f bands and compounds of Pb, Bi or Po weren't tested."}, "notes": ["Spin–orbit coupling is left out. Where an edge is made of the levels of Ta, other than s levels, it can change that carrier's mass severalfold, and the other values change with the mass.", "Masses are in electron masses, at the polar phonons' energy from each band edge, and α is the Fröhlich coupling. The model leaves out short-range forces, which can trap a carrier whatever its α.", "Here k is in the reciprocal vectors of the cell that is given.", "The remaining notes are on the crystal's structure and ground state.", "In a wide-gap oxide of Ti, V, Nb, Ta, Mo or W, the gap in r²SCAN is typically 0 to 15% below the measured edge of absorption, by our tests."], "values": {"electron_frohlich_coupling": null, "electron_polaron_binding_meV": null, "electron_polaron_mass_m_e": null, "hole_frohlich_coupling": 4.33, "hole_polaron_binding_meV": 379, "hole_polaron_mass_m_e": null, "mean_longitudinal_polar_phonon_meV": 83}, "structure": {"cell": {"a": 5.516, "c": 14.576}, "sites": [["Li", "3a", 0, 0, 0], ["Li", "9b", 0.0061, 0.3893, 0.4619], ["Li", "9b", 0.0161, 0.729, 0.5641], ["Ta", "3a", 0, 0, 0.3476], ["O", "9b", 0.0487, 0.6766, 0.095], ["O", "9b", 0.0556, 0.3538, 0.9322]], "relaxed_in": "r²SCAN", "starting_structure": "a calculated one from the Materials Project"}, "ground_state": {"method": "r²SCAN", "program": "dft", "energy_above_hull_meV_per_atom": 35, "magnetic_order": "none"}, "notes_on_the_results": {"notes": ["ε∞ is 3.24 and ε₀ is 12.3, and 1/ε∞ − 1/ε₀, as a mean over directions, is 0.227. The longitudinal polar modes that screen most lie between 50 and 99 meV.", "Electrons, at the zone-boundary point k = (0.5, 0, 0.5): the conductivity mass is 4.5, and α uses ⟨√m⟩² = 4.4. Summed over the polar modes, α is 6.22, and with a mean phonon of 83 meV the length √(ħ/2mω) is 3.2 Å. The polaron is bound by 582 meV, and its mass is 60. With the band's anisotropy, the coupling adds to the polaron's mass, to first order, as α = 8.43 would in a round band. By direction and band, the masses run from about 1.5 to 18 or more, so one mass stands for them only roughly. The polaron's binding and mass are unsure, since so strongly coupled a carrier may well trap itself and hop, which a large polaron's model doesn't describe. Many carriers would lie further from the edge than the band was followed, so the conductivity mass and the polaron's mass are rough. None of these numbers for the electrons counts as a value, since in r²SCAN another valley at the zone-boundary point k = (0, 0.5, 1), or a flat stretch of the band, lies within 0.05 eV of their edge, and the model leaves that out.", "Holes, at Γ: the conductivity mass is 2.4, and α uses ⟨√m⟩² = 2.1. Summed over the polar modes, α is 4.33, and with a mean phonon of 82 meV the length √(ħ/2mω) is 4.7 Å. The polaron is bound by 379 meV, and its mass is 11. With the band's anisotropy, the coupling adds to the polaron's mass, to first order, as α = 6.21 would in a round band. By direction and band, the masses run from about 0.51 to 5.1 or more, so one mass stands for them only roughly. The polaron's mass counts as no value, since at so strong a coupling it rises steeply with any error in α, and the carrier may trap itself. Many carriers would lie further from the edge than the band was followed, so the conductivity mass and the polaron's mass are rough.", "Each band within 0.12 eV of an edge is calculated out to 0.4 Å⁻¹ from it, and interpolated smoothly between the calculated directions. The conductivity mass is from the carriers' mean squared speed in those bands, by Boltzmann's weights. Their kT is set to two fifths of the phonons' energy, so that a parabolic band's current would be carried at that energy.", "For the coupling and the range of masses, a band is taken as a parabola in each direction, which understates α and the polaron's mass where it flattens further out. Where it doesn't reach the phonons' energy, the parabola is fitted where it comes nearest to that, and is rough. In the coupling, a split-off band counts by its Boltzmann factor at 300 K, or is left out if it's over 0.04 eV away and flat in some direction. A polaron's mass is the conductivity mass times the factor that Feynman's whole solution gives for the ellipsoid that best fits its band."]}, "run_times": {"this_property": ["r²SCAN DFPT Γ-point phonons, permittivity and Born charges with their ground state (14 atoms, 4×4×4 k-mesh, 4×4×4 k-mesh for the field's response in a reduced basis): 3.1 min on 16 vCPUs (AMD EPYC).", "r²SCAN single point with band energies (14 atoms, 4×4×4 k-mesh, bands at 189 k-points): 10 s on 16 vCPUs (AMD EPYC).", "r²SCAN single point with band energies, 4 runs (14 atoms, 4×4×4 k-mesh): from 3 s (bands at 9 k-points) to 7 s (bands at 77 k-points) on 4 vCPUs (AMD EPYC), summing to 16 s.", "Together these used 54 vCPU-minutes."]}}